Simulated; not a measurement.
{"formula": "ZnGeAs2", "space_group": "I-42d", "property": "relaxed structure and ground state", "method": {"name": "vdW-DF3-opt2", "program": "VASP 6.6.1", "in_general": "The crystal is relaxed with density functional theory in VASP, a plane-wave PAW code, using vdW-DF3-opt2, a nonlocal van der Waals functional, with spin. DFT starts from a learned potential's guess (PET-MAD or PET-OMat) where that lies near the starting structure, and from the starting structure too where the guess goes far. A few collinear magnetic orders are tried wherever a moment survives, and the relaxation keeps the starting symmetry unless such an order lowers it. All this is at 0 K, for perfectly ordered crystals, without zero-point energy, spin–orbit coupling or a Hubbard U. VASP gives the energies, forces and stresses, and our own optimiser moves the atoms and the cell, with the stress corrected for the finite cutoff."}, "values": {"volume_Å3_per_atom": 22.93, "density_g_per_cm3": 5.21, "formation_energy_eV_per_atom": -0.149, "band_gap_eV": 0.0, "magnetic_order": "none"}, "structure": {"cell": {"a": 5.704, "c": 11.276}, "sites": [["Zn", "4a", 0, 0, 0], ["Ge", "4b", 0, 0, 0.5], ["As", "8d", 0.2492, 0.25, 0.125]], "relaxed_in": "vdW-DF3-opt2", "starting_structure": "a measured one from the Crystallography Open Database", "before_relaxation": {"space_group": "I-42d", "cell": {"a": 5.67, "c": 11.15}, "sites": [["Zn", "4a", 0, 0, 0], ["Ge", "4b", 0, 0, 0.5], ["As", "8d", 0.264, 0.25, 0.125]]}}, "measured": ["Measured at an unlisted temperature: a = 5.670 Å and c = 11.150 Å (Pfister, Acta Crystallographica 11, 221, 1958; COD 2310650). The relaxed volume is 2.4% larger. In the measured cell, the relaxed fractional coordinates put every atom within 0.09 Å of its measured place."], "notes_on_the_results": {"notes": ["Relaxed ZnGeAs₂: space group I-42d, 8 atoms in the primitive cell, 22.93 Å³ per atom, 5.21 g/cm³", "Neighbours: Zn has 4 As at 2.46 Å [ZnAs₄ tetrahedron]. Ge has 4 As at 2.46 Å [GeAs₄ tetrahedron]. As has 2 Zn at 2.46 Å and 2 Ge at 2.46 Å.", "Formation energy: −0.149 eV per atom, from hcp Zn (space group P6_3/mmc), Ge (space group Fd-3m) and grey As (space group R-3m).", "Magnetism: no moments survive from a start with parallel spins.", "Band gap (vdW-DF3-opt2): none, or under 0.05 eV, as the valence and conduction bands touch or nearly do. They are at most 0.01 eV apart, and the search goes no further. The density of states at the Fermi level, averaged over about 0.1 eV, is under 0.02 per eV per atom."]}, "run_times": {"this_calculation": ["VASP, vdW-DF3-opt2 single point, 2 runs (8 atoms): 29 s (32 k-points, spin-polarised, light settings) and 65 s (245 k-points) on 16 vCPUs (AMD EPYC).", "The learned potential PET-OMat, finite-difference Hessian to precondition DFT's relaxation (8 atoms): 10 s on 4 vCPUs (AMD EPYC).", "VASP, vdW-DF3-opt2 relaxation (8 atoms, 147 k-points, 3 steps): 2.5 min on 16 vCPUs (AMD EPYC).", "VASP, vdW-DF3-opt2 single point with band energies (8 atoms, 245 k-points, bands at 258 k-points): 9.2 min on 16 vCPUs (Intel Xeon).", "Together these used 3.5 vCPU-hours."]}}